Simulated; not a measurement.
{"material": "amorphous SiO₂/largely crystalline HfO₂ with an oxide layer of 75% Ta and 25% Nb", "family": "dipole layers between amorphous silica and largely crystalline hafnia", "design": {"dopant": "Ta", "codopant": "Nb", "share": 25}, "added_cations_1e14_per_cm2": {"Nb": 1.81, "Ta": 5.44}, "method": "Learned potentials made this structure. NEP89 quenched the two films, and PET-MAD relaxed them, and then, with every mass set to 25 u, melted the middle of the stack at 5000 K, held it at 3200 K for 4.5 ps, cooled it to 1400 K in 9 ps and then to 100 K, and relaxed it. r²SCAN at 500 eV (PAW, Γ point, dipole correction) then relaxed it for up to 12 steps, towards 0.12 eV/Å. Atoms tagged 0 stayed where the potentials put them, and those tagged 2 moved as one body. The undoped stacks' and crystalline oxides' values were calculated beforehand in the DFT code, with the same PAW files. A threshold shift is the vacuum step of a blank, which is the same stack with a layer of HfO₂, less this stack's.", "check_against_measurements": "This method missed its check: for six elements, differences between mean shifts were 0.32 V off, where 0.25 was allowed and predicting no change gives 0.44. That supports a large change's direction, and not its size. The other quantities are unchecked. No measured shift was compared for Nb.", "limits": "There is no silicon channel, gate metal or fixed charge, and the layer was put at the interface by hand. The potentials have no explicit long-range electrostatics. PET-MAD's energies favour large dipoles more than r²SCAN's do, so it probably exaggerates differences between layers. The slab's free faces can set its gap. The melt's height is fixed by an assumed volume for each oxide, which the added thickness mostly repeats.", "note": "This is one small glass. Its step scatters from glass to glass by 0.6 to 1.2 V, depending on the layer, so only the mean of many is a prediction. A state's shares are as the DFT code divides it among the atoms, and another division would give other shares.", "zero_of_the_shifts": "The blank only adds HfO₂ to HfO₂, which should shift nothing, yet its vacuum step lies 0.26 ± 0.05 V from that of the stack with no layer, for an unknown cause. So the zero of these shifts is unsure by about that much, and those from the blank were mostly more negative than the measured ones. This layer's mean shift is negative from the blank and positive from the stack with no layer, so the calculation doesn't show which way it moves a threshold.", "threshold_shift_of_all_cells_V": {"mean": -0.196, "standard_error": 0.076, "cells": 127, "mean_from_the_stack_with_no_layer": 0.067}, "r2SCAN": {"vacuum_step_hafnia_less_silica_eV": -1.206, "slab_gap_eV": 3.563, "highest_filled_state_shares": {"O": 0.96, "Si": 0.01, "Hf": 0.02, "Nb": 0.0, "Ta": 0.01}, "lowest_empty_state_shares": {"O": 0.32, "Si": 0.01, "Hf": 0.02, "Nb": 0.43, "Ta": 0.22}, "threshold_shift_V": -0.433, "largest_force_left_eV_per_angstrom": 0.107, "dopants": {"Nb": {"effective_coordination_number": 4.09, "oxygen_bond_angstrom": 1.875, "share_of_its_oxygens_on_Si": 0.38, "share_of_its_oxygens_on_Hf": 0.25}, "Ta": {"effective_coordination_number": 5.16, "oxygen_bond_angstrom": 1.94, "share_of_its_oxygens_on_Si": 0.23, "share_of_its_oxygens_on_Hf": 0.54}}, "Si_O_Si_bridges": 41, "oxygens_on_one_Si": 14, "O_O_bonds": 0}, "HSE06_on_that_structure": {"vacuum_step_hafnia_less_silica_eV": -1.286, "slab_gap_eV": 4.656}, "structure_from_the_learned_potentials": {"cell_angstrom": [10.5, 10.5, 30.0], "elements": "O O Si O Si O Si O O O O Si O Si O O Si O O O O O O Si O O O O Si O O O Si Si Si O O Si O O Si O Si O O Si Si O O Si O Si Si O Si Si O O O O O O O O O O O Si O O Si Si O O Hf Hf O O O Hf Hf O O O O Hf Hf O Hf O Hf Hf O O O O O O O Hf Hf O O O O O O O O O Hf Hf O O O Hf Hf O O Hf O Hf O O O O Hf O Hf Hf O Hf Hf O O O O O Hf O Hf O O O O O Nb Ta O Nb O O Ta Ta O O O O O O O O O O Ta Ta O O O O Ta O", "tags": "0000110011101101010100000011000010000101101100111010111101000110010010101112212211121221222121112122111121111221121212222122211122211222121212211111111111111111111111111111", "positions_angstrom": [[2.664, 7.051, 7.541], [5.564, 3.476, 8.012], [6.219, 0.589, 7.042], [2.446, 10.055, 8.952], [4.093, 4.412, 11.722], [5.628, 8.472, 11.488], [6.163, 3.412, 6.511], [1.375, 8.033, 5.508], [4.865, 5.889, 11.899], [6.56, 6.5, 10.005], [10.457, 7.103, 12.216], [8.824, 4.387, 7.33], [4.626, 3.542, 10.471], [1.041, 4.436, 10.983], [7.292, 1.156, 8.154], [6.924, 8.84, 16.061], [5.41, 6.345, 6.018], [4.011, 7.18, 9.852], [6.736, 7.254, 5.709], [9.78, 0.067, 9.433], [0.376, 8.959, 7.759], [8.032, 5.595, 8.009], [9.531, 3.603, 8.57], [0.558, 3.048, 8.592], [3.46, 4.846, 8.59], [6.916, 9.828, 6.308], [9.623, 8.907, 16.412], [5.427, 0.556, 12.268], [0.179, 8.973, 6.161], [4.008, 6.889, 5.324], [3.392, 2.081, 8.612], [5.607, 4.732, 5.694], [2.418, 3.766, 16.594], [7.649, 8.38, 6.5], [3.836, 6.4, 8.468], [9.908, 4.815, 6.189], [5.872, 1.86, 6.045], [8.189, 8.454, 16.983], [5.21, 6.528, 7.617], [0.789, 8.539, 10.252], [8.226, 0.729, 9.553], [7.77, 8.082, 8.11], [5.298, 7.058, 10.84], [9.036, 7.088, 10.058], [9.162, 8.438, 5.862], [3.307, 0.58, 7.99], [7.823, 6.796, 9.059], [8.362, 2.011, 10.567], [5.347, 8.606, 19.505], [0.934, 4.253, 6.084], [1.028, 8.459, 14.622], [4.21, 3.451, 8.876], [6.441, 9.862, 11.714], [4.86, 9.913, 14.67], [0.728, 9.707, 9.127], [5.958, 0.25, 13.839], [0.987, 2.714, 5.462], [2.509, 4.617, 11.549], [1.383, 4.032, 7.613], [1.86, 5.415, 5.45], [4.829, 0.07, 7.738], [1.097, 3.072, 10.082], [7.312, 10.14, 10.38], [2.594, 0.757, 6.535], [7.766, 3.491, 6.53], [2.354, 10.38, 20.883], [0.278, 0.039, 5.654], [2.464, 6.873, 5.921], [2.551, 6.205, 13.619], [0.528, 1.597, 7.843], [0.029, 7.162, 10.596], [1.073, 1.298, 6.314], [10.158, 6.83, 20.923], [7.431, 1.705, 18.963], [8.687, 5.142, 20.494], [2.475, 8.672, 24.255], [1.005, 8.675, 22.862], [4.941, 1.679, 19.173], [8.976, 8.683, 22.655], [2.477, 1.67, 24.255], [8.738, 8.758, 20.481], [10.11, 10.476, 20.995], [2.889, 2.412, 15.828], [1.33, 10.423, 24.676], [2.377, 7.024, 20.955], [2.476, 5.168, 24.253], [10.393, 3.421, 23.14], [2.305, 3.294, 20.703], [7.73, 5.174, 24.239], [3.774, 6.921, 24.625], [5.139, 6.923, 23.15], [3.497, 1.614, 20.611], [3.773, 10.421, 24.63], [10.343, 1.703, 19.099], [0.751, 6.948, 17.492], [0.839, 3.958, 16.961], [8.976, 1.673, 22.657], [1.828, 5.357, 19.305], [1.008, 5.171, 22.856], [5.137, 10.422, 23.152], [3.426, 5.092, 20.605], [5.449, 7.201, 17.474], [1.135, 10.323, 17.277], [9.885, 4.908, 18.869], [3.722, 8.676, 22.669], [4.861, 6.764, 20.97], [4.774, 5.147, 19.089], [10.309, 8.684, 19.22], [4.865, 3.428, 20.99], [6.251, 8.674, 22.856], [5.14, 3.422, 23.149], [9.641, 5.356, 16.872], [7.602, 10.396, 20.742], [6.254, 1.671, 22.863], [7.59, 3.431, 20.768], [10.395, 6.923, 23.138], [3.64, 8.712, 20.61], [9.026, 6.926, 24.607], [6.583, 10.42, 24.674], [7.728, 8.674, 24.241], [8.979, 5.174, 22.654], [6.17, 3.377, 19.259], [1.329, 3.423, 24.676], [9.025, 10.425, 24.618], [3.726, 1.669, 22.669], [2.509, 1.259, 18.807], [0.99, 10.458, 19.33], [10.125, 3.484, 20.954], [7.731, 1.671, 24.245], [10.391, 10.425, 23.142], [3.774, 3.418, 24.625], [6.212, 10.462, 19.217], [8.816, 1.705, 20.501], [6.254, 5.174, 22.855], [6.584, 3.426, 24.67], [1.332, 6.92, 24.671], [4.894, 10.486, 21.003], [9.024, 3.424, 24.61], [0.966, 3.443, 19.14], [3.725, 5.168, 22.669], [3.994, 1.615, 17.299], [1.007, 1.674, 22.86], [6.585, 6.924, 24.669], [7.594, 7.048, 20.415], [3.022, 3.479, 18.072], [4.284, 3.944, 13.245], [6.9, 3.24, 15.431], [1.086, 8.658, 16.563], [8.383, 3.838, 16.364], [9.074, 2.69, 12.277], [3.044, 8.484, 16.377], [3.146, 5.055, 15.906], [5.95, 6.688, 19.193], [4.954, 8.626, 16.104], [7.215, 5.136, 18.949], [7.788, 9.124, 18.487], [10.002, 1.41, 12.896], [7.892, 3.229, 13.644], [2.269, 8.574, 19.041], [4.97, 10.303, 17.396], [5.722, 2.861, 17.053], [8.365, 6.834, 17.173], [6.358, 1.486, 14.789], [0.764, 5.792, 10.116], [0.837, 6.816, 13.829], [4.242, 5.495, 14.462], [4.891, 7.202, 14.729], [5.945, 4.77, 15.072], [10.359, 5.8, 14.994], [10.356, 4.193, 12.049], [1.054, 7.101, 19.517], [7.197, 9.822, 13.187]]}, "structure_after_r2SCAN": {"cell_angstrom": [10.5, 10.5, 30.0], "elements": "O O Si O Si O Si O O O O Si O Si O O Si O O O O O O Si O O O O Si O O O Si Si Si O O Si O O Si O Si O O Si Si O O Si O Si Si O Si Si O O O O O O O O O O O Si O O Si Si O O Hf Hf O O O Hf Hf O O O O Hf Hf O Hf O Hf Hf O O O O O O O Hf Hf O O O O O O O O O Hf Hf O O O Hf Hf O O Hf O Hf O O O O Hf O Hf Hf O Hf Hf O O O O O Hf O Hf O O O O O Nb Ta O Nb O O Ta Ta O O O O O O O O O O Ta Ta O O O O Ta O", "tags": "0000110011101101010100000011000010000101101100111010111101000110010010101112212211121221222121112122111121111221121212222122211122211222121212211111111111111111111111111111", "positions_angstrom": [[2.664, 7.051, 7.541], [5.564, 3.476, 8.012], [6.219, 0.589, 7.042], [2.446, 10.055, 8.952], [4.176, 4.375, 11.736], [5.649, 8.438, 11.513], [6.163, 3.412, 6.511], [1.375, 8.033, 5.508], [4.921, 5.838, 11.82], [6.634, 6.532, 10.009], [10.772, 6.999, 12.298], [8.824, 4.387, 7.33], [4.636, 3.505, 10.457], [1.122, 4.388, 11.012], [7.292, 1.156, 8.154], [7.501, 8.276, 16.232], [5.41, 6.345, 6.018], [4.047, 7.19, 9.839], [6.736, 7.254, 5.709], [9.791, 0.034, 9.439], [0.376, 8.959, 7.759], [8.032, 5.595, 8.009], [9.531, 3.603, 8.57], [0.558, 3.048, 8.592], [3.46, 4.846, 8.59], [6.916, 9.828, 6.308], [10.183, 8.373, 16.606], [5.689, 0.385, 12.577], [0.179, 8.973, 6.161], [4.008, 6.889, 5.324], [3.392, 2.081, 8.612], [5.607, 4.732, 5.694], [2.927, 3.169, 16.738], [7.649, 8.38, 6.5], [3.836, 6.4, 8.468], [9.908, 4.815, 6.189], [5.872, 1.86, 6.045], [8.755, 7.93, 17.187], [5.21, 6.528, 7.617], [0.823, 8.509, 10.264], [8.239, 0.699, 9.549], [7.77, 8.082, 8.11], [5.34, 7.039, 10.819], [9.142, 7.024, 10.091], [9.162, 8.438, 5.862], [3.307, 0.58, 7.99], [7.908, 6.803, 9.075], [8.398, 1.976, 10.563], [6.001, 8.08, 19.74], [0.934, 4.253, 6.084], [1.524, 8.163, 14.76], [4.21, 3.451, 8.876], [6.579, 9.741, 11.774], [5.392, 9.459, 14.892], [0.739, 9.676, 9.14], [6.386, -0.117, 14.021], [0.987, 2.714, 5.462], [2.566, 4.525, 11.67], [1.383, 4.032, 7.613], [1.86, 5.415, 5.45], [4.829, 0.07, 7.738], [1.138, 3.055, 10.069], [7.313, 10.124, 10.385], [2.594, 0.757, 6.535], [7.766, 3.491, 6.53], [2.997, 9.852, 21.131], [0.278, 0.039, 5.654], [2.464, 6.873, 5.921], [2.911, 5.933, 13.861], [0.528, 1.597, 7.843], [0.142, 7.106, 10.675], [1.073, 1.298, 6.314], [10.821, 6.294, 21.111], [8.095, 1.174, 19.17], [9.322, 4.626, 20.694], [3.145, 8.14, 24.449], [1.675, 8.143, 23.056], [5.596, 1.17, 19.35], [9.645, 8.151, 22.849], [3.147, 1.138, 24.449], [9.382, 8.237, 20.682], [10.766, 9.948, 21.191], [3.5, 1.852, 15.981], [1.999, 9.891, 24.87], [3.039, 6.489, 21.145], [3.146, 4.636, 24.447], [11.063, 2.889, 23.334], [2.951, 2.747, 20.836], [8.4, 4.641, 24.433], [4.444, 6.388, 24.819], [5.809, 6.39, 23.344], [4.155, 1.081, 20.799], [4.443, 9.889, 24.824], [11.036, 1.175, 19.31], [1.353, 6.446, 17.678], [1.348, 3.391, 17.103], [9.646, 1.14, 22.851], [2.473, 4.842, 19.482], [1.678, 4.638, 23.05], [5.807, 9.89, 23.346], [4.065, 4.558, 20.796], [5.999, 6.708, 17.68], [1.716, 9.795, 17.467], [10.482, 4.415, 19.035], [4.392, 8.144, 22.863], [5.527, 6.211, 21.156], [5.382, 4.609, 19.262], [10.948, 8.167, 19.416], [5.519, 2.9, 21.185], [6.921, 8.141, 23.05], [5.81, 2.889, 23.343], [10.237, 4.897, 17.019], [8.256, 9.871, 20.944], [6.923, 1.138, 23.057], [8.254, 2.897, 20.973], [11.064, 6.39, 23.332], [4.28, 8.194, 20.814], [9.696, 6.393, 24.802], [7.253, 9.888, 24.868], [8.398, 8.141, 24.435], [9.649, 4.642, 22.848], [6.828, 2.844, 19.473], [1.999, 2.89, 24.87], [9.694, 9.893, 24.812], [4.395, 1.137, 22.863], [3.268, 0.559, 18.982], [1.657, 9.922, 19.542], [10.78, 2.986, 21.135], [8.401, 1.139, 24.439], [11.061, 9.893, 23.336], [4.443, 2.886, 24.819], [6.853, 9.945, 19.422], [9.481, 1.172, 20.696], [6.923, 4.641, 23.049], [7.254, 2.894, 24.864], [2.002, 6.387, 24.865], [5.553, 9.974, 21.193], [9.694, 2.892, 24.804], [1.544, 2.977, 19.322], [4.395, 4.636, 22.863], [4.627, 1.081, 17.48], [1.677, 1.141, 23.054], [7.255, 6.392, 24.863], [8.243, 6.533, 20.596], [3.521, 2.875, 18.223], [4.552, 3.813, 13.195], [7.367, 2.825, 15.604], [1.643, 8.164, 16.712], [8.889, 3.496, 16.439], [9.229, 2.56, 12.245], [3.606, 7.951, 16.567], [3.528, 4.53, 16.074], [6.569, 6.156, 19.374], [5.525, 8.129, 16.298], [7.836, 4.605, 19.175], [8.401, 8.626, 18.675], [10.239, 1.277, 12.706], [8.158, 2.928, 13.741], [2.914, 8.058, 19.255], [5.605, 9.757, 17.6], [6.333, 2.38, 17.278], [8.925, 6.322, 17.436], [6.912, 1.023, 15.027], [0.878, 5.747, 10.14], [1.2, 6.577, 13.904], [4.585, 5.094, 14.645], [5.405, 6.725, 14.896], [6.199, 4.193, 15.245], [10.807, 5.565, 15.143], [10.425, 4.128, 12.063], [1.703, 6.586, 19.7], [7.504, 9.503, 13.132]]}, "run_times": ["melt and quench of 2 cells with the learned potential PET-MAD, 64 runs (172 atoms): 3,466 to 6,627 s each on 4 vCPUs (AMD EPYC, Intel Xeon).", "r²SCAN relaxation, 128 runs (172 atoms): 137 to 808 s each on 16 vCPUs (AMD EPYC, Intel Xeon).", "HSE06 single point, 4 runs (172 atoms): 474 to 618 s each on 16 vCPUs (AMD EPYC)."]}